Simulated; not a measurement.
{"formula": "KYHP3O10", "space_group": "P-1", "property": "electric field gradients and quadrupole couplings", "method": {"name": "r²SCAN", "program": "dft", "known_error": "In our tests on 74 crystals, 83 quadrupole couplings of various elements lay typically 10% from the measured ones, and within 25% four times in five, though small ones can be far off."}, "notes": ["The gradients are for atoms at rest. Vzz is the tensor's principal value of largest size. A coupling is the size of eQVzz/h, for the isotope's tabulated quadrupole moment Q (Stone, IAEA, INDC(NDS)-0833, 2021). A site's number counts its element's sites in the structure's order.", "Our tests had no ²H. Where water or a CH₃, NH₃ or NH₄ group turns, a measured coupling is an average, and can be far smaller.", "The remaining notes are on the crystal's structure and ground state.", "The gap in r²SCAN is typically 20 to 30% too narrow, by our tests."], "caution": "Some of these results are doubtful; see the notes after them.", "structure": {"cell": {"a": 6.868, "b": 7.643, "c": 8.529, "alpha": 73.44, "beta": 73.69, "gamma": 82.37}, "sites": [["K", "2i", 0.2047, 0.2155, 0.0402], ["Y", "2i", 0.2244, 0.1279, 0.5112], ["H", "2i", 0.3152, 0.7031, 0.0763], ["P", "2i", 0.1471, 0.536, 0.6357], ["P", "2i", 0.3306, 0.7302, 0.8111], ["P", "2i", 0.3317, 0.8104, 0.3411], ["O", "2i", 0.0441, 0.3462, 0.3405], ["O", "2i", 0.1338, 0.9303, 0.3734], ["O", "2i", 0.1352, 0.334, 0.6718], ["O", "2i", 0.1942, 0.8939, 0.7557], ["O", "2i", 0.2581, 0.6456, 0.0061], ["O", "2i", 0.2825, 0.5609, 0.7514], ["O", "2i", 0.282, 0.6013, 0.4463], ["O", "2i", 0.4175, 0.8066, 0.1606], ["O", "2i", 0.4451, 0.2471, 0.2476], ["O", "2i", 0.469, 0.87, 0.4266]], "relaxed_in": "r²SCAN", "starting_structure": "a calculated one from the Materials Cloud three-dimensional crystals database, as copied in the data set Massive Atomic Diversity"}, "values": {"sites": {"K": {"Vzz_1e21_V_per_m2": -2.2, "asymmetry": 0.75, "Vzz_axis": "at 17° to its shortest bond (to O)", "isotope": "39K", "quadrupole_coupling_size_MHz": 3.2, "highest_NQR_line_MHz": 1.74}, "Y": {"Vzz_1e21_V_per_m2": -3.0, "asymmetry": 0.84}, "H": {"Vzz_1e21_V_per_m2": 2.28, "asymmetry": 0.14, "isotope": "2H", "quadrupole_coupling_size_MHz": 0.157, "highest_NQR_line_MHz": 0.123}, "P1": {"Vzz_1e21_V_per_m2": -6.9, "asymmetry": 0.63}, "P2": {"Vzz_1e21_V_per_m2": 6.01, "asymmetry": 0.71}, "P3": {"Vzz_1e21_V_per_m2": 5.9, "asymmetry": 0.72}, "O1": {"Vzz_1e21_V_per_m2": 8.47, "asymmetry": 0.19, "isotope": "17O", "quadrupole_coupling_size_MHz": 5.24, "highest_NQR_line_MHz": 1.56}, "O2": {"Vzz_1e21_V_per_m2": 8.09, "asymmetry": 0.33, "isotope": "17O", "quadrupole_coupling_size_MHz": 5.01, "highest_NQR_line_MHz": 1.47}, "O3": {"Vzz_1e21_V_per_m2": 8.63, "asymmetry": 0.22, "isotope": "17O", "quadrupole_coupling_size_MHz": 5.34, "highest_NQR_line_MHz": 1.59}, "O4": {"Vzz_1e21_V_per_m2": 8.34, "asymmetry": 0.19, "isotope": "17O", "quadrupole_coupling_size_MHz": 5.16, "highest_NQR_line_MHz": 1.54}, "O5": {"Vzz_1e21_V_per_m2": 11.2, "asymmetry": 0.86, "isotope": "17O", "quadrupole_coupling_size_MHz": 6.91, "highest_NQR_line_MHz": 1.87}, "O6": {"Vzz_1e21_V_per_m2": 13.4, "asymmetry": 0.31, "isotope": "17O", "quadrupole_coupling_size_MHz": 8.31, "highest_NQR_line_MHz": 2.45}, "O7": {"Vzz_1e21_V_per_m2": 12.5, "asymmetry": 0.51, "isotope": "17O", "quadrupole_coupling_size_MHz": 7.75, "highest_NQR_line_MHz": 2.22}, "O8": {"Vzz_1e21_V_per_m2": 8.02, "asymmetry": 0.26, "isotope": "17O", "quadrupole_coupling_size_MHz": 4.96, "highest_NQR_line_MHz": 1.47}, "O9": {"Vzz_1e21_V_per_m2": 8.59, "asymmetry": 0.33, "isotope": "17O", "quadrupole_coupling_size_MHz": 5.32, "highest_NQR_line_MHz": 1.56}, "O10": {"Vzz_1e21_V_per_m2": 8.59, "asymmetry": 0.27, "isotope": "17O", "quadrupole_coupling_size_MHz": 5.32, "highest_NQR_line_MHz": 1.57}}}, "ground_state": {"method": "r²SCAN", "program": "dft", "energy_above_hull_meV_per_atom": 0, "magnetic_order": "none"}, "notes_on_the_results": {"notes": ["Where the asymmetry is near 1, Vzz's sign and axis say little."]}, "run_times": {"this_property": ["r²SCAN single point with electric field gradients (32 atoms, 100 k-points): 20 s on 16 vCPUs (AMD EPYC)."]}}